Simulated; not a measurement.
{"formula": "SrRuPH", "space_group": "P4/nmm", "property": "relaxed structure and formation energy", "method": {"name": "r²SCAN", "program": "dft", "known_error": "On compounds other than oxides and halides in our tests, it missed measured formation enthalpies by 0.06 eV per atom and volumes by 1.6% on average. Its competing phases and elements may have used any of our builds. Put on one zero, their energies agreed within 0.13 meV per atom in nine of ten, but about one magnetic run in fifty ended in another state."}, "notes": ["A learned potential took the relaxation's first steps, and DFT finished it. No distortion of lower symmetry was looked for, except any that an order of spins or orbitals brings, so the crystal may be unstable against one.", "The hull is built from a list of measured and predicted phases of these elements, in the same method. Most of those were relaxed by a learned potential and then loosely by DFT, which in a few left the potential's cell as it was.", "In our tests the cohesive energies of 22 transition metals missed by 0.4 eV per atom on average, and a compound carries its elements' errors in proportion.", "The states at the Fermi level are averaged over about 0.1 eV.", "The formation energy leaves out zero-point energy, which matters with so much hydrogen.", "The formation energy is relative to fcc Sr (ferromagnetic in r²SCAN, unlike the real metal; the moments lower that metal by about 8 meV per Sr atom), hcp Ru, black P (measured enthalpies usually start from red P or else from white P, which lies higher) and H₂ molecules.", "Our list of phases has no other structure of this formula, so none was compared."], "structure": {"origin_choice": 2, "cell": {"a": 4.022, "c": 8.517}, "sites": [["Sr", "2c", 0.25, 0.25, 0.3371], ["Ru", "2a", 0.75, 0.25, 0], ["P", "2c", 0.25, 0.25, 0.8631], ["H", "2b", 0.75, 0.25, 0.5]], "relaxed_in": "r²SCAN", "before_relaxation": {"source": "a calculated one from the Alexandria database", "space_group": "P4/nmm", "origin_choice": 2, "cell": {"a": 4.055, "c": 8.45}, "sites": [["Sr", "2c", 0.25, 0.25, 0.3376], ["Ru", "2a", 0.75, 0.25, 0], ["P", "2c", 0.25, 0.25, 0.8613], ["H", "2b", 0.75, 0.25, 0.5]]}}, "values": {"formation_energy_eV_per_atom": -0.938, "energy_above_hull_meV_per_atom": 3, "cohesive_energy_eV_per_atom": 4.39, "band_gap_eV": 0.0, "states_at_fermi_level_per_eV_per_atom": 0.22, "unenhanced_sommerfeld_coefficient_mJ_per_K2_per_mol_of_atoms": 0.53, "density_g_per_cm3": 5.32, "volume_Å3_per_atom": 17.23, "magnetic_order": "none", "dimensions_of_bonding": 3, "is_polar": false, "nearest_neighbours_Å": {"Ru–P": 2.32, "Sr–H": 2.44}, "neighbours": {"Sr": "4 H at 2.44 Å and 4 P at 3.32 Å [SrH₄P₄ square antiprism]", "Ru": "4 P at 2.32 Å and 4 Ru at 2.84 Å [RuP₄ tetrahedron, angles 105 to 120°]", "P": "4 Ru at 2.32 Å and 4 Sr at 3.32 Å", "H": "4 Sr at 2.44 Å"}, "shortest_distances_of_other_pairs_Å": {"Sr–Ru": 3.51, "Sr–Sr": 3.97}, "lowest_mixture_of_other_formulas": [{"formula": "SrRu2P2", "space_group": "I4/mmm", "share_of_atoms": 0.526, "formation_energy_eV_per_atom": -1.045, "structure_is_from": "the Materials Project"}, {"formula": "Sr2RuH6", "space_group": "Fm-3m", "share_of_atoms": 0.355, "formation_energy_eV_per_atom": -0.701, "structure_is_from": "the Materials Project"}, {"formula": "Sr5P3H", "space_group": "P6_3/mcm", "share_of_atoms": 0.118, "formation_energy_eV_per_atom": -1.199, "structure_is_by_analogy": true}], "energy_above_that_mixture_meV_per_atom": 3}, "notes_on_the_results": {"notes": ["Through its 4 P and 4 H, Sr shares faces with 4 Sr, edges with 4 Sr and 4 Ru, and corners with 4 Sr and 8 Ru. Through its 4 P, Ru shares edges with 4 Sr and 4 Ru, and corners with 8 Sr and 4 Ru (Ru–P–Ru 120°).", "No moments survive from a start with parallel spins.", "Its electrons could fill whole bands, but these overlap the next by at least 1.04 eV."]}, "run_times": {"relaxation_and_ground_state": ["The learned potential PET-MAD, first guess at the structure, which DFT may not use (8 atoms): 12 s on 4 vCPUs (Intel Xeon).", "r²SCAN single point, 4 runs (8 atoms): from 6 s (216 k-points, light settings) to 11 s (64 k-points, spin-polarised) on 4 vCPUs (Intel Xeon), summing to 33 s.", "r²SCAN relaxation (8 atoms, 294 k-points, 6 steps): 9 s on 4 vCPUs (Intel Xeon).", "r²SCAN single point with band energies (8 atoms, 294 k-points, bands at 160 k-points): 10 s on 4 vCPUs (Intel Xeon).", "Together these used 4.3 vCPU-minutes."]}}